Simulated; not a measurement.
{"series": "The Σ13 (431)[-111] symmetric tilt boundary in fcc crystals", "what_changes": "the crystal", "about": "These values are gathered from the members' own records, and the series may have further members that aren't given here. A pair of members is compared in the methods that have both. The methods disagree on it if two put it in opposite orders, each by more than any stated margin, and it's otherwise too close to tell if one is within that margin. Signs are counted likewise. A percentage is null where the mean size is within the margin. Agreement between methods doesn't show that they're right.", "quantities": [{"quantity": "the boundary's energy, in J/m²", "methods_and_checks": [{"for": ["Ag", "Al", "Au", "Cu", "Ir", "Rh"], "about": "DFT at 0 K in the DFT code, on the lowest form that a search with potentials found, but for any that was set aside. r²SCAN relaxed it, and PBEsol and RPBE are single points, scaled to their own bulk volumes. The parted faces keep the boundary's repeat, with no larger reconstruction, and may keep part of the boundary. This sort missed its lab check, of clean boundaries in metals. The median of three of our higher-energy boundaries stood for a polycrystal. The energies were measured hot, and ours are at 0 K. Works of separation are unchecked."}, {"for": ["Co", "Ni", "Pd", "Pt"], "about": "DFT at 0 K in the DFT code, on the lowest form that a search with potentials found, but for any that was set aside. The parted faces keep the boundary's repeat, with no larger reconstruction, and may keep part of the boundary. This sort missed its lab check, of clean boundaries in metals. The median of three of our higher-energy boundaries stood for a polycrystal. The energies were measured hot, and ours are at 0 K. Works of separation are unchecked."}], "members": [{"member": "Ag", "r²SCAN": 0.538, "PBEsol": 0.638, "RPBE": 0.428}, {"member": "Al", "r²SCAN": 0.638, "PBEsol": 0.532, "RPBE": 0.471}, {"member": "Au", "note": "The grains are distorted even in their middles (an atom's neighbours lie up to 0.13 Å from their places), so the two boundaries interact. ", "r²SCAN": 0.41, "PBEsol": 0.535, "RPBE": 0.343}, {"member": "Co"}, {"member": "Cu", "r²SCAN": 0.94, "PBEsol": 0.977, "RPBE": 0.76}, {"member": "Ir", "r²SCAN": 1.851, "PBEsol": 2.028, "RPBE": 1.698}, {"member": "Ni"}, {"member": "Pd"}, {"member": "Pt"}, {"member": "Rh", "note": "With all its atoms free, the cleaved cell's thin grains or its second boundary changed, and r²SCAN's work of separation was 3.78 J/m². So the half of it around that boundary was held, which can leave the work a few per cent high.", "r²SCAN": 1.578, "PBEsol": 1.766, "RPBE": 1.433}]}, {"quantity": "the work of separation, in J/m²", "methods_and_checks": [{"for": ["Ag", "Al", "Au", "Cu", "Ir", "Rh"], "about": "DFT at 0 K in the DFT code, on the lowest form that a search with potentials found, but for any that was set aside. r²SCAN relaxed it, and PBEsol and RPBE are single points, scaled to their own bulk volumes. The parted faces keep the boundary's repeat, with no larger reconstruction, and may keep part of the boundary. This sort missed its lab check, of clean boundaries in metals. The median of three of our higher-energy boundaries stood for a polycrystal. The energies were measured hot, and ours are at 0 K. Works of separation are unchecked."}, {"for": ["Co", "Ni", "Pd", "Pt"], "about": "DFT at 0 K in the DFT code, on the lowest form that a search with potentials found, but for any that was set aside. The parted faces keep the boundary's repeat, with no larger reconstruction, and may keep part of the boundary. This sort missed its lab check, of clean boundaries in metals. The median of three of our higher-energy boundaries stood for a polycrystal. The energies were measured hot, and ours are at 0 K. Works of separation are unchecked."}], "members": [{"member": "Ag", "r²SCAN": 1.63, "PBEsol": 1.77, "RPBE": 0.92}, {"member": "Al", "r²SCAN": 1.6, "PBEsol": 1.79, "RPBE": 1.34}, {"member": "Au", "note": "The grains are distorted even in their middles (an atom's neighbours lie up to 0.13 Å from their places), so the two boundaries interact. ", "r²SCAN": 1.72, "PBEsol": 1.91, "RPBE": 0.98}, {"member": "Co"}, {"member": "Cu", "r²SCAN": 2.81, "PBEsol": 2.96, "RPBE": 1.96}, {"member": "Ir", "r²SCAN": 4.41, "PBEsol": 4.68, "RPBE": 3.54}, {"member": "Ni"}, {"member": "Pd"}, {"member": "Pt"}, {"member": "Rh", "note": "With all its atoms free, the cleaved cell's thin grains or its second boundary changed, and r²SCAN's work of separation was 3.78 J/m². So the half of it around that boundary was held, which can leave the work a few per cent high.", "r²SCAN": 3.79, "PBEsol": 4.09, "RPBE": 2.93}]}, {"quantity": "the excess volume, in Å³/Å²", "methods_and_checks": [{"for": ["Ag", "Al", "Au", "Cu", "Ir", "Rh"], "about": "DFT at 0 K in the DFT code, on the lowest form that a search with potentials found, but for any that was set aside. r²SCAN relaxed it, and PBEsol and RPBE are single points, scaled to their own bulk volumes. The parted faces keep the boundary's repeat, with no larger reconstruction, and may keep part of the boundary. This sort missed its lab check, of clean boundaries in metals. The median of three of our higher-energy boundaries stood for a polycrystal. The energies were measured hot, and ours are at 0 K. Works of separation are unchecked."}, {"for": ["Co", "Ni", "Pd", "Pt"], "about": "DFT at 0 K in the DFT code, on the lowest form that a search with potentials found, but for any that was set aside. The parted faces keep the boundary's repeat, with no larger reconstruction, and may keep part of the boundary. This sort missed its lab check, of clean boundaries in metals. The median of three of our higher-energy boundaries stood for a polycrystal. The energies were measured hot, and ours are at 0 K. Works of separation are unchecked."}], "members": [{"member": "Ag", "r²SCAN": 0.35}, {"member": "Al", "r²SCAN": 0.44}, {"member": "Au", "note": "The grains are distorted even in their middles (an atom's neighbours lie up to 0.13 Å from their places), so the two boundaries interact. ", "r²SCAN": 0.32}, {"member": "Co"}, {"member": "Cu", "r²SCAN": 0.28}, {"member": "Ir", "r²SCAN": 0.34}, {"member": "Ni"}, {"member": "Pd"}, {"member": "Pt"}, {"member": "Rh", "note": "With all its atoms free, the cleaved cell's thin grains or its second boundary changed, and r²SCAN's work of separation was 3.78 J/m². So the half of it around that boundary was held, which can leave the work a few per cent high.", "r²SCAN": 0.29}]}]}